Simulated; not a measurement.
{"step": "IrH(PF3)4* → Ir(PF3)4* + H*", "covered_by": "NH*, 9 in the cell, or 5.6 a nm²", "face": "Ir(111)", "about": "Part of a network of reactions for the thermal atomic layer deposition of Ir on itself. The slab was cut from the crystal at rev-vdW-DF2's lattice (a = 3.859 Å), and is 11.1 Å thick, with its lowest 67% of atoms held. In rev-vdW-DF2's tests of this slab with Cl, CO and an adatom, a finer k-mesh than the energies' moved an energy of adsorption by up to 0.02 eV (1.0%), a wider cell (where the site was the same) by 0.05 eV (2.3%), and more held layers by 0.06 eV (2.9%), where the percentages are of those energies' mean size.", "method": "Plane-wave PAW DFT in our DFT code. rev-vdW-DF2 made the structures and vibrations, from starts that learned potentials proposed, and r²SCAN+rVV10, optB88-vdW and RPBE are single points on those structures. optB88-vdW is close kin to rev-vdW-DF2, so their agreement shows little. RPBE has no dispersion, so it binds large fragments too weakly, to the slab and to each other. A star marks what is adsorbed. Energies are electronic, with no zero-point energy unless they say so. PET-MAD ran with D3 dispersion. The slab is Ir150, with its lowest 100 atoms held, in a cell of 1.61 nm² by 32.5 Å, with a dipole correction. Its k-mesh is 2×2 shifted for structures and 3×3 shifted for energies, which are extrapolated from a Gaussian smearing of 0.2 eV. Each energy had a search for lower electronic states. rev-vdW-DF2's also tested for a magnet, and the other methods have spin only where it found one. In a bond or a structure the slab's atoms are marked (s) and the layer's (l), and z is from the slab's highest atom under the layer alone. Atoms count as bonded within 1.22 times the sum of their covalent radii plus 0.1 Å, and hollows of different stacking aren't told apart. Wavenumbers are with the slab held still, so by the reduced mass the stretch of a bond to one of its atoms is too low, by up to about half where that atom is much the lighter. The layer is held still too, so the stretch of a heavy atom's bond to one of its light atoms can be several times too low. The layer's copies are spectators, and whatever the equation names is added to them. Every structure has that same count, which stay whole on the slab but are arranged anew, and its energy is taken against the layer alone, as its own search arranged it, which needn't be the lowest way. What is added can squeeze the spectators into the rest of a small cell, which can cost more than on a wide face at this coverage. Only a metal atom that is added, bare or in a complex, may bond to spectators, and not if one of its ligands is their like. Any other bond to one counts as another species, and so as another step. Whether such a layer would form, or last at a process's temperature, isn't tested here. Each reactant and product is at its lowest found, in a cell of its own with the whole layer. But IrH(PF3)4* was sought by landing the free molecule, so a lower form may lie behind a barrier. A path may pass through such a form, and the values still count from the given one.", "the_layer_alone_in_rev-vdW-DF2": {"copies_by_their_bonds": {"N to 3 Ir": 9}}, "search": "The learned potential PET-MAD began 18 scans and 40 guesses with the bonds half made, tried tops in 80 further arrangements of the spectators, and refined the lowest. DFT tried 3 of its lowest paths, and a lower one may exist. Moves between sites, of the spectators too, are taken to be faster than the step.", "known_errors": ["Against 15 barriers of small molecules on Ru, Rh, Ir and NiAl, derived from measurements (three are those of functionals that match molecular beams, one of them RPBE), the mean absolute error was 0.41 eV (46% of the mean size) in rev-vdW-DF2, 0.50 (55%) in r²SCAN+rVV10, 0.35 (39%) in optB88-vdW and 0.16 (18%) in RPBE. On average rev-vdW-DF2 put the 7 from the gas 0.56 eV (77%) too low, the 5 splittings on the surface 0.29 eV (31%) too low and the 3 recombinations 0.28 eV (22%) too high. In rev-vdW-DF2, 29 differences between them of over 0.2 eV (0.87 on average) were 58% off, and 86% had the right sign. So rev-vdW-DF2 missed our pass mark (0.2 eV and 25%, with differences under 50% off and 85% right in sign). RPBE met it. Trends between faces are barely tested. No measured case had a halogen, a precursor or a large ligand, or was on Mo or a silicide.", "In all 26 whole reactions that were checked against tabulated enthalpies (of metal halides, carbonyls and RuO₄), all four methods put the way from the gaseous precursor to the film too far uphill, by a mean 1.6 to 1.9 eV a molecule (47% to 57% of the mean size). Their spread doesn't show this error, and how it's shared among the steps is unknown.", "That check is of clean faces. Among spectators only two values were checked, water's binding among O on Ru and CO's barrier to burning among O on Rh (with 0.44 of a layer, against the measured 0.5), and the mean absolute error was 0.18 eV (20% of the mean size) in rev-vdW-DF2, 0.33 (37%) in r²SCAN+rVV10, 0.18 (21%) in optB88-vdW and 0.27 (30%) in RPBE. These are too few for a pass.", "A lower arrangement may exist. A fragment that is no step's reactant has seldom had such a start.", "Of 161 random states and tops on covered faces, a search twice as long from another seed found one lower by over 0.1 eV for 29 (18%), by 1.12 eV at most, and only a higher one for 25. It found one for 1 of the 2 that had none.", "In 14 random cases with no spin in the narrower cells, VASP's r²SCAN+rVV10 gave the saddles' heights over their two ends within 0.008 eV of this program's on average (1.0% of their mean size), and 0.04 eV at worst."], "outcome": "The top is a saddle that was converged on DFT's forces, with a negative curvature along its mode. DFT relaxations from its two sides gave the structures before and after it. Those could stop at 0.05 eV/Å, so either may be a shelf and no true minimum.", "top_above_the_reactants_eV": {"covered": {"rev-vdW-DF2": 0.54, "r²SCAN+rVV10": 0.6, "optB88-vdW": 0.49, "RPBE": 0.84, "range": "0.35 eV, 57% of their mean size (0.11 eV without RPBE)"}}, "top_above_the_free_molecule_eV": {"covered": {"rev-vdW-DF2": -0.24, "r²SCAN+rVV10": -0.43, "optB88-vdW": -0.54, "RPBE": 1.16, "range": "1.70 eV, 287% of their mean size (0.30 eV without RPBE)", "signs": "differ, but only by RPBE's"}}, "rates": {"about": "By transition-state theory, at kT/h over the highest in free energy of the top and the two sides, with no tunnelling, diffusion or count of equivalent paths. Where two fragments meet, a constant is per site, and is to be multiplied by both coverages. The adsorbate's atoms vibrate harmonically on a rigid slab, with imaginary modes and those under 50 cm⁻¹ raised to that, which understates the entropy of what is loosely bound. They leave out the layer's own vibrations and the entropy of its arrangements. The products apart have no energy here, so no rise to them is counted.", "°C": [200, 300, 400], "forward": {"rev-vdW-DF2_zero_point_change_to_the_top_eV": -0.12, "rev-vdW-DF2_prefactor_over_the_top_at_300_°C_per_s": "4.3e+12", "log10_rate_constant_per_s": {"rev-vdW-DF2": [8.2, 9.0, 9.6], "r²SCAN+rVV10": [7.5, 8.5, 9.2], "optB88-vdW": [8.7, 9.5, 10.0], "RPBE": [4.9, 6.3, 7.3], "range": [3.8, 3.2, 2.7], "range_without_RPBE": [1.2, 1.0, 0.8]}}, "from_the_gas": {"about": "Of an ideal gas that is trapped at every collision, and then either leaves or takes this step, on 15 sites a nm². It assumes a free way to where the path begins, which may be a ready hole in the layer, so the real chance may be orders of magnitude lower.", "collisions_per_site_and_s_at_10_Pa": [3500.0, 3100.0, 2900.0], "log10_chance_per_collision_if_the_way_in_is_free": {"rev-vdW-DF2": [-2.2, -2.6, -2.9], "r²SCAN+rVV10": [-0.4, -0.9, -1.4], "optB88-vdW": [0.0, -0.3, -0.7], "RPBE": [-17.1, -14.9, -13.3], "range": [17.1, 14.6, 12.6], "range_without_RPBE": [2.2, 2.3, 2.2]}}}, "in_rev-vdW-DF2": {"apart": {"IrH(PF3)4*": "it lies clear of the slab"}, "along_the_path": {"before": {"eV_against_the_top_on_the_structures_mesh": -0.54, "parting_Ir1–H18_Å": 1.65, "bonded": "it lies clear of the slab"}, "top": {"eV_against_the_top_on_the_structures_mesh": 0.0, "parting_Ir1–H18_Å": 2.02, "bonded": "no bond to the slab"}, "after": {"eV_against_the_top_on_the_structures_mesh": -0.49, "parting_Ir1–H18_Å": 3.62, "bonded": "H to 1 Ir"}}, "at_the_top": {"bonds_to_the_slab_Å": "none, and the nearest contact is 1.99 Å", "own_bonds_Å": {"Ir1–P3": 2.21, "F2–P3": 1.59, "P3–F4": 1.59, "P3–F5": 1.6, "Ir1–P7": 2.22, "F6–P7": 1.59, "P7–F8": 1.59, "P7–F9": 1.6, "Ir1–P11": 2.25, "F10–P11": 1.57, "P11–F12": 1.58, "P11–F13": 1.58, "Ir1–P15": 2.22, "F14–P15": 1.58, "P15–F16": 1.59, "P15–F17": 1.58}, "bader_charge_e": -0.41, "bader_charges_e": {"Ir1": -0.31, "F2": -0.8, "P3": 2.34, "F4": -0.8, "F5": -0.8, "F6": -0.81, "P7": 2.35, "F8": -0.8, "F9": -0.81, "F10": -0.79, "P11": 2.48, "F12": -0.79, "F13": -0.79, "F14": -0.81, "P15": 2.38, "F16": -0.8, "F17": -0.81}, "work_function_eV": {"the_layer_alone": 3.59, "with_it": 4.48}, "wavenumbers_cm-1": "788i 12 19 25 30 34 43 47 48 53 57 61 66 81 89 94 164 175 176 204 206 208 213 217 220 247 249 261 330 337 350 351 354 357 368 370 480 484 488 512 714 755 767 776 780 784 787 794 804 818 842 846 858 880", "to_the_nearest_spectators_Å": ["F9–H(l) 2.08", "F4–H(l) 2.21", "F6–H(l) 2.40"], "structure_Å": "Ir1 0.00 0.00 4.16; F2 -1.31 -2.50 5.76; P3 -1.23 -1.84 4.32; F4 -0.88 -3.18 3.53; F5 -2.80 -1.88 4.04; F6 -0.24 3.21 3.13; P7 -0.86 2.04 4.01; F8 -0.90 2.85 5.37; F9 -2.38 2.33 3.62; F10 0.94 -1.05 7.15; P11 0.31 0.16 6.38; F12 -0.93 0.41 7.32; F13 1.24 1.30 6.94; F14 2.65 -1.73 3.07; P15 2.14 -0.38 3.73; F16 3.08 -0.47 5.02; F17 3.08 0.62 2.93; H18 -0.22 -0.04 2.15; H(l) -3.55 1.45 2.14; H(l) 0.54 -4.10 2.11; H(l) 1.91 2.93 2.10"}}, "notes": ["On the clean face's lowest proposed path DFT found no saddle, as it only falls towards the products, so there is no top to compare.", "In RPBE the reactant lies above the free molecule at this structure, so barriers and rates from that state mean little there."], "run_times": ["a search for a fragment's layers with the learned potential PET-MAD (200 atoms): 5,851 s on 16 vCPUs (AMD EPYC).", "anneals by molecular dynamics, and relaxations with a learned potential, and not DFT (168 atoms): 184 s on one shared H100.", "relaxations with a learned potential, and not DFT (168 atoms): 2 s on one shared H100.", "rev-vdW-DF2 relaxation of a slab in our DFT code, 4 runs (168 atoms): 226 to 295 s each on 16 vCPUs (AMD EPYC).", "a run of our DFT code that needed more memory, 3 runs (168 to 186 atoms): 299 to 386 s each on 16 vCPUs (AMD EPYC).", "rev-vdW-DF2 single point on a slab in our DFT code, with a search for lower electronic states, 3 runs (168 to 186 atoms): 835 to 1,170 s each on 32 vCPUs (AMD EPYC).", "a search for a fragment's poses with the learned potential PET-MAD (168 atoms): 2,019 s on 16 vCPUs (AMD EPYC).", "a search for a step's saddles with the learned potential PET-MAD, 2 runs (168 to 186 atoms): 2,842 to 5,180 s each on 16 vCPUs (AMD EPYC, Intel Xeon).", "a search for a fragment's poses among spectators with the learned potential PET-MAD (186 atoms): 1,426 s on 16 vCPUs (Intel Xeon).", "rev-vdW-DF2 search for a saddle and its ends in our DFT code, with the learned potential PET-MAD choosing the steps (186 atoms): 12,037 s on 16 vCPUs (AMD EPYC).", "r²SCAN+rVV10 single point on a slab in our DFT code, with a search for lower electronic states, 2 runs (168 to 186 atoms): 865 to 1,724 s each on 16 vCPUs (AMD EPYC, Intel Xeon).", "optB88-vdW single point on a slab in our DFT code, with a search for lower electronic states, 2 runs (168 to 186 atoms): 276 to 313 s each on 16 vCPUs (AMD EPYC).", "RPBE single point on a slab in our DFT code, with a search for lower electronic states, 2 runs (168 to 186 atoms): 285 to 448 s each on 16 vCPUs (AMD EPYC, Intel Xeon).", "rev-vdW-DF2 single point on a slab in our DFT code, with a search for lower electronic states (168 atoms): 105 s on 16 vCPUs (AMD EPYC).", "rev-vdW-DF2 force constants of an adsorbate by finite differences in our DFT code, 3 runs (186 atoms): 2,027 to 3,079 s each on 16 vCPUs (AMD EPYC, Intel Xeon)."]}